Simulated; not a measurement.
{"formula": "MgTl", "space_group": "Pm-3m", "property": "orbital make-up of the electronic states", "method": {"name": "r²SCAN, with Löwdin's projections of the states", "program": "our DFT code", "known_error": "In our tests on 61 crystals, our DFT code and VASP agreed within 0.05 eV on a centre and 1 point on a share nine times in ten, but another choice of orbitals often changes a share by 10 to 60% of itself, and typically moves a centre by 0.1 eV, or by 0.3 for an early metal's d and 0.7 for a metal's p."}, "notes": ["Our DFT code projects the states on free atoms' orbitals, made orthogonal by Löwdin's method, and our own script averages over energy, so counts and shares are approximate.", "A shell's centre is the mean energy of the middle 80% of its filled states, over all its element's atoms, and its marks are the means around their 10% and 90% points. Its count includes its share of the bonds, so a formally empty shell has one too.", "Energies are from the Fermi level, and states are counted down to −17 eV. A shell may have gaps between its marks, so its centre is a mean and needn't be a level. Weight in a distant band can pull a mark far out, and the centre too.", "Densities of states are of both spins, and are converged to about 5%, except beside narrow peaks and in dips. Those at the Fermi level are averaged over about 0.1 eV, so beside a steep edge they take in its tail.", "The rest of the states lies in shells that aren't named, such as most elements' outer s, or in no orbital, as between the atoms. Most metals' empty p shells aren't projected on, so their neighbours' counts and shares take in part of that weight.", "These states are calculated without spin–orbit coupling, which would split Tl 6p."], "structure": {"cell": {"a": 3.631}, "sites": [["Mg", "1a", 0, 0, 0], ["Tl", "1b", 0.5, 0.5, 0.5]], "relaxed_in": "r²SCAN", "starting_structure": "a measured one from the Crystallography Open Database"}, "values": {"filled_shells": {"Tl 6s": {"electrons_per_atom": 1.7, "centre_eV": -6.33, "lower_mark_eV": -8.9, "upper_mark_eV": -1.6}, "Tl 6p": {"electrons_per_atom": 2.6, "centre_eV": -2.77, "lower_mark_eV": -7.3, "upper_mark_eV": -0.5}}, "states_at_the_fermi_level_per_eV_per_atom": 0.34, "mean_states_per_eV_per_atom_in_ranges_from_the_fermi_level": {"−1.5 to 0 eV": 0.36, "−0.3 to 0 eV": 0.33, "0 to 0.3 eV": 0.34, "0 to 1.5 eV": 0.39}, "shares_at_the_fermi_level_percent": {"Tl 6p": 69, "Tl 6s": 14, "the rest": 16}, "states_at_the_fermi_level_per_eV_per_atom_of_its_element": {"Tl 6s": 0.098, "Tl 6p": 0.48}}, "ground_state": {"method": "r²SCAN", "program": "our DFT code", "energy_above_hull_meV_per_atom": 12, "magnetic_order": "none"}, "notes_on_the_results": {"notes": ["Within 1.5 eV of the Fermi level the density of states, per eV and atom and averaged over about 0.1 eV, is highest (0.43) at +1.25 eV. Within 1.5 eV of the Fermi level it is lowest (0.33) at +0.05 eV."]}, "run_times": {"this_property": ["Our DFT code, r²SCAN single point with density of states (2 atoms, 10×10×10 k-mesh, 18×18×18 k-mesh for the density of states): 5 s on 4 vCPUs (AMD EPYC)."]}}